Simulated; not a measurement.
{"formula": "AgScSeS", "space_group": "R3m", "property": "lattice thermal conductivity", "of": {"temperature_K": 600}, "method": {"name": "the phonons' Boltzmann equation with three-phonon, four-phonon and isotope scattering, and wave-like tunnelling between branches, on forces from r²SCAN", "program": "The DFT code, phono3py 4.13 and FourPhonon 1.3, with our own scripts for the force constants", "known_error": "In our tests near 300 K, some in PBEsol, crystals that were too anharmonic for this method or had imaginary modes came out at 0.3 to 4 times the measured value."}, "notes": ["The crystal is taken as perfectly ordered, and any mixing of its elements on one kind of site, as in a solid solution, would usually lower the conductivity, and greatly if their masses differ widely.", "Wavevectors q are in the reciprocal axes of the conventional cell.", "The remaining notes are on the crystal's structure and ground state.", "r²SCAN puts Cu's and Ag's filled d levels too high, so such a compound's gap is typically 0.6 to 1.1 eV too narrow, and can close."], "caution": "Some of these results are doubtful; see the notes after them.", "structure": {"cell": {"a": 3.856, "c": 20.85}, "sites": [["Ag", "3a", 0, 0, 0], ["Sc", "3a", 0, 0, 0.1557], ["Se", "3a", 0, 0, 0.4111], ["S", "3a", 0, 0, 0.8835]], "relaxed_in": "r²SCAN", "starting_structure": "a calculated one, made by putting other elements into a structure from the Materials Project or the Crystallography Open Database and relaxing it with the learned potential PET-OMat"}, "values": {"conductivity_W_per_m_K": null}, "ground_state": {"method": "r²SCAN", "program": "dft", "energy_above_hull_meV_per_atom": 16, "magnetic_order": "none"}, "notes_on_the_results": {"notes": ["The conductivity isn't settled, since in displacements as large as thermal motion's at 600 K the cubic forces are 31.2% of the harmonic ones, and we trust force constants of the lattice at rest only up to 30%. The fitted force constants give no imaginary phonon.", "Its phonons' widths are on average 38.0% of their frequencies, counting none as over 100%, where we trust this perturbation theory only up to 8%. Without four-phonon scattering, whose calculated rates are unsure once they are so high, the mean width would be 21.3%. The solution itself came to 0.45 W/(m K), as a mean over directions. That and the figures below may be far off, and count as no values. In our tests, crystals that were too anharmonic mostly came out at 0.4 to 0.9 times their measured conductivities, but CuI at 4 times. The force constants were fitted to the forces in 150 randomly displaced supercells, with Born charges found by perturbation theory with r²SCAN.", "By direction, the solution came to 0.51 W/(m K) in the plane of a and b, and 0.33 along c.", "The heat capacity is 1.82 MJ/(m³ K). In displacements as large as classical thermal motion's, the cubic forces are 31% of the harmonic ones. The strongest bonds set that figure, which says little of a loosely held atom. Over all the modes, most of which carry little heat, the phonons' widths are on average 38.0% of their frequencies, and would be 21.3% without four-phonon scattering. Four-phonon collisions make 41% of the scattering of those that carry the heat.", "Half of the heat is carried by phonons below 135 cm⁻¹, and nine tenths below 282, in a spectrum that reaches 370. Half is carried by free paths of over 0.42 nm, in modes that hold 7.5% of the heat capacity. Half is carried by phonons that are faster than 1.8 km/s, and half by those that live longer than 0.24 ps. These medians follow whichever modes still carry the heat, so more scattering can raise them.", "By frequency, in steps of 50 cm⁻¹ from zero, the shares of the heat are 25, 14, 15, 11, 13 and 18%, with 4% above 300. By branch, counted from the lowest at each wavevector, the first 6 carry 9, 10, 11, 8, 12 and 4%, and the other 6 together 46%.", "These are the 8 modes with the largest shares of the heat on this mesh of 3,969 wavevectors, each with its number of equivalent wavevectors, its frequency, speed and lifetime, and their joint share: branch 2 at q = (1/21, 0, 0), ×6, 11 cm⁻¹, 2.2 km/s, 8.4 ps, 2.6%; branch 1 at q = (1/21, 0, 0), ×6, 7 cm⁻¹, 1.6 km/s, 11 ps, 1.8%; branch 3 at q = (1/21, 0, 0), ×6, 21 cm⁻¹, 4.0 km/s, 1.5 ps, 1.5%; branch 1 at q = (1/21, 0, 1/3), ×6, 14 cm⁻¹, 1.9 km/s, 5.8 ps, 1.4%; branch 2 at q = (1/21, 0, 1/3), ×6, 17 cm⁻¹, 2.3 km/s, 3.8 ps, 1.2%; branch 3 at q = (0, 0, 1/3), ×2, 28 cm⁻¹, 5.2 km/s, 1.6 ps, 1.2%; branch 3 at q = (0, 1/21, 1/3), ×6, 31 cm⁻¹, 3.9 km/s, 1.1 ps, 1.1%; branch 2 at q = (0, 1/21, 1/3), ×6, 18 cm⁻¹, 2.2 km/s, 3.3 ps, 1.0%. The modes nearest Γ also stand for the longer waves that the mesh misses, so their shares, and those of the lowest frequencies, depend on the mesh. The four-phonon rates are sampled at random, so the lifetime and share of a mode that is scattered mostly that way can be far off.", "It would be 84% higher without four-phonon scattering, the same with one isotope of each element, and the same by relaxation times. The rise without four-phonon scattering is more than those collisions' share suggests, partly since it rests on modes with little other scattering, which are sampled coarsely. Tunnelling between modes gives 59% of it, or 0.27 W/(m K), which is left out of the shares of the heat above. Our own correction for the longest sound waves, which phono3py's mesh samples poorly, gives 2% of the conductivity. In grains of 100 nm, whose walls scatter every phonon, it is 0.45 W/(m K), or 100% as much. That includes 0.27 W/(m K) of tunnelling, which was calculated again with the walls' scattering added to the modes' widths. Of the heat in those grains, tunnelling aside, half is carried below 138 cm⁻¹ and nine tenths below 282, and the lowest three branches carry 28%. With tunnelling, the conductivity within such a grain is 0.51 W/(m K) along a, 0.51 along b and 0.33 along c. Tunnelling isn't calculated again for the mean values without four-phonon scattering and with one isotope of each element, but is held at 0.27 W/(m K).", "By the fitted force constants, the lowest optical mode at Γ is 51 cm⁻¹, moving the atoms mostly perpendicular to c, with 57% of its kinetic energy on Ag, 19% on Sc and 14% on S; and the lowest mode of the waves that double the cell, at q = (0, 0, 3/2), is 19 cm⁻¹, moving the atoms mostly perpendicular to c, with 61% of its kinetic energy on Ag, 21% on Se and 11% on Sc. Under 40 cm⁻¹ the fit can be off by tens of cm⁻¹, and can hide a weak instability. A mode can be low because its atoms are heavy, so these shares needn't show which atom is held most loosely.", "At 600 K its phonons are strongly damped. Heat then also shifts their frequencies, which is left out, and can change the value by a third or more.", "A separate calculation of its harmonic spectrum, by frozen waves, found no imaginary mode at its own wavevectors."]}, "run_times": {"this_property": ["Drawing of randomly displaced supercells: 1 s on 4 vCPUs (AMD EPYC).", "r²SCAN single point, 146 runs: from 9 s (16 atoms, 18 k-points) to 34 s (32 atoms, 12 k-points) on 4 vCPUs (AMD EPYC), summing to 49 min.", "r²SCAN single point, 8 runs: from 10 s (28 atoms, 18 k-points) to 23 s (32 atoms, 24 k-points) on 16 vCPUs (AMD EPYC), summing to 1.9 min.", "r²SCAN DFPT permittivity and Born charges with their ground state (4 atoms, 196 k-points, further k-points of its own for the field's response): 15 s on 4 vCPUs (AMD EPYC 9R05).", "phono3py and FourPhonon, phonon Boltzmann transport with three-phonon scattering and randomly sampled four-phonon processes, after a fit of force constants to given forces (4 atoms, 3,969 three-phonon q-points): 5.2 min on 16 vCPUs (AMD EPYC).", "Together these used 5.2 vCPU-hours."]}}